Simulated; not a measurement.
{"formula": "CuSeF", "space_group": "C2/m", "property": "magnetic moments under pressure", "method": {"name": "r²SCAN+rVV10, from cells of slightly less and more volume with the shape and atoms relaxed, at 0 K", "program": "dft", "known_error": "In our tests of r²SCAN on three strongly magnetic metals, the net moment's fall with pressure was within 12% of the measured one in two of them, but three times too small in YFe₂, and in 29 crystals whose d ln m/d ln V was 1 or more, another meta-GGA found no magnetic order in half, and typically differed by a factor of two in the rest."}, "notes": ["The remaining notes are on the crystal's structure and ground state.", "Without a U, r²SCAN+rVV10 can turn an insulating oxide or halide with moments into a metal."], "caution": "The crystal's structure or ground state is in some doubt; see the notes after the results.", "values": {"log_moment_slope_with_log_volume": 3.13, "hydrostatic_bulk_modulus_GPa": 36.9}, "structure": {"cell": {"a": 10.19, "b": 3.186, "c": 6.666, "beta": 118.82}, "sites": [["Cu", "4i", 0.0908, 0, 0.3851], ["Se", "4i", 0.436, 0, 0.1057], ["F", "4i", 0.3118, 0, 0.4012]], "relaxed_in": "r²SCAN+rVV10", "starting_structure": "a calculated one from the Alexandria database"}, "ground_state": {"method": "r²SCAN+rVV10", "program": "dft", "energy_above_hull_meV_per_atom": 84, "magnetic_order": "antiferromagnetic"}, "notes_on_the_results": {"notes": ["With 2% less and more volume (steps of 0.02 in ln V), and the shape and atoms relaxed, in the same magnetic order, the pressure changes by +0.80 and −0.68 GPa, which is a bulk modulus of 36.9 GPa. Each 1% of volume changes a by 0.21%, b by 0.18% and c by 0.45%, and the angles too.", "The integral of the spin density's size, which is 0.11 μB per atom, changes by −5.77% when squeezed and by +6.74% when stretched, so d ln m/d ln V is 3.13.", "The remaining notes are on the crystal's structure and ground state.", "DFT often gives a metal weak moments that the real one lacks, so this one's may not be real."]}, "run_times": {"this_property": ["r²SCAN+rVV10 relaxation in a fixed cell, 7 runs (12 atoms, 448 k-points, spin-polarised): from 28 s (3 steps) to 1.8 min (5 steps) on 16 vCPUs, summing to 6.3 min."]}}